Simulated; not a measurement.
{"formula": "ScTiCu4GaAl", "space_group": "P4/mmm", "property": "optical response and colour of a metal", "method": {"name": "r²SCAN", "program": "dft", "known_error": "In our tests on 21 metals, its reflectance near 633 nm missed the measured one by 4 percentage points in the median, but by 19 to 28 in copper, TiN and AuAl₂, and in an earlier test by 38 in VN."}, "notes": ["The spectrum is that of independent particles, without local fields or spin–orbit coupling. The free electrons' damping isn't calculated, but taken as 0.1 eV. The transitions between bands are smeared by 0.1 eV, and their lifetimes, which would smooth peaks and dips, are left out.", "A reflectance is a flat surface's at normal incidence, and the colour is that of its mirror reflection in daylight. They and ε are means over polarisations. The film is free-standing and has that mean ε, and the sunlight is AM1.5G. The sphere is far smaller than the wavelength, and a value for a range is a mean over photon energy. The dip is the lowest clear local minimum from 390 to 750 nm, and its place is only rough.", "r²SCAN puts the filled d bands of Cu too high, so any transitions from them begin too low, in a true metal by some tenths of an eV.", "The lowest plasmon is taken as the first energy at which ε₁ rises through zero with an ε₂ under 2, or under 5 if that zero is sharp. The strongest peak of energy loss can lie far higher. Over 8 eV ε₁ often grazes zero, so the plasmon can be many eV wide, and another zero could have counted. Its energy hasn't been tested against measurement."], "values": {"unscreened_plasma_energy_of_free_electrons_eV": 4.33, "polarisation_of_plasmon_and_onset": "none, as they are those of the mean ε", "lowest_plasmon_eV": 14.99, "interband_onset_eV": null, "reflectance_percent": {"450 nm": 41, "550 nm": 38, "633 nm": 46, "650 nm": 47}, "permittivity_at_633_nm": {"ε1": 0.87, "ε2": 13}, "dip_in_reflectance": {"wavelength_nm": 520, "reflectance_percent": 37}, "interband_ε2": {"0.5 eV": 31, "0.75 eV": 21, "1 eV": 17, "1.25 eV": 24, "1.5 eV": 22, "2 eV": 12, "3 eV": 15, "5 eV": 12}, "colour_CIELAB": {"L*": 69, "a*": 7, "b*": -2, "C*": 7}, "sunlight_absorbed_by_an_opaque_piece_percent": 50, "daylight_through_a_10_nm_film_percent": 38, "width_of_hyperbolic_range_eV": 0.0, "absorption_of_a_small_sphere_in_water_um2_per_um3": {"400 to 700 nm": 14, "700 to 1350 nm": 6.6}, "mean_interband_ε2_from_800_to_2500_nm": 22}, "structure": {"cell": {"a": 4.293, "c": 6.024}, "sites": [["Sc", "1a", 0, 0, 0], ["Ti", "1d", 0.5, 0.5, 0.5], ["Cu", "4i", 0, 0.5, 0.2607], ["Ga", "1b", 0, 0, 0.5], ["Al", "1c", 0.5, 0.5, 0]], "relaxed_in": "r²SCAN", "starting_structure": "a calculated one from the Open Quantum Materials Database"}, "ground_state": {"method": "r²SCAN", "program": "dft", "energy_above_hull_meV_per_atom": 11, "magnetic_order": "none"}, "notes_on_the_results": {"notes": ["The free electrons' plasma energy is 4.33 eV (4.3 across c and 4.4 along c). The mean ε₁ first rises through zero at 0.99 eV, but with an ε₂ of 19 that is too damped to count as a plasmon. The lowest zero that is sharp, or has little loss, is the plasmon at 14.99 eV.", "Up to 8 eV, the mean ε₂ of the transitions between bands has local peaks of 24 at 1.3 eV and 16 at 4.2 eV. It is already over 1 at 0.3 eV, the lowest energy that is looked at, so no onset is given. A clear window, in which it stays under 1 just above the plasmon, is looked for only where the plasmon lies under 5 eV.", "Between 0.5 and 5 eV, a small sphere of it in water absorbs with its most prominent peak at 2.15 eV, where its cross-section for each volume is 16 μm² per μm³ and ε is 2.7 + 11i. By 5 eV that cross-section has risen further, to 43. The sphere's plasmon needs ε₁ near −3.5 and a small ε₂.", "From 1.47 eV to 1.93 eV, ε₁ is negative for one polarisation and positive for another, and that is the widest of several such stretches. But to count as hyperbolic it has to be larger in size than ε₂ in both, and no such range is 0.05 eV wide. Within that stretch it comes nearest at 1.76 eV, where ε is −2.0 + 16i across c and 1.8 + 15i along c."]}, "run_times": {"this_property": ["r²SCAN single point with independent-particle optics (8 atoms, 490 k-points, 245-point k-mesh for the optics, 104 bands, k·p interpolation between the k-points): 38 s on 4 vCPUs (AMD EPYC)."]}}